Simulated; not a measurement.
{"series": "Ions by the loss of Et from InEtClₙ, in the gas", "what_changes": "the number of Cl ligands, n", "about": "These values are gathered from the members' own records, and the series may have further members that aren't given here. A pair of members is compared in the methods that have both. The methods disagree on it if two put it in opposite orders, each by more than any stated margin, and it's otherwise too close to tell if one is within that margin. Signs are counted likewise. A percentage is null where the mean size is within the margin. Agreement between methods doesn't show that they're right.", "quantities": [{"quantity": "the threshold at 0 K of dissociative attachment, with the electron on what is lost, in eV", "methods_and_checks": ["A threshold is the least energy that an electron has to bring for the parts at rest, with no barrier or resonance calculated, and a negative one means that the step gives out energy. Single points in PySCF, in a triple-zeta basis with diffuse functions (quadruple zeta for CCSD(T)), on ωB97X-D3(BJ) structures, with a shared spin–orbit shift and, unless the value is vertical, zero-point energy. A member may never have been made. Each ion has the lowest form that any start reached. Other isomers weren't searched for, and may lie lower. Thresholds of attachment aren't checked against measurements."], "members": [{"member": "e⁻ + InEt → In + C2H5⁻", "ωB97M-V": 2.17, "PBE0-D3(BJ)": 2.24, "r²SCAN-D4": 2.16, "B2GP-PLYP-D3(BJ)": 2.28, "CCSD(T)": 2.18}, {"member": "e⁻ + InEtCl → InCl + C2H5⁻", "ωB97M-V": 0.69, "PBE0-D3(BJ)": 0.85, "r²SCAN-D4": 0.87, "B2GP-PLYP-D3(BJ)": 0.72, "CCSD(T)": 0.63}, {"member": "e⁻ + InEtCl2 → InCl2 + C2H5⁻", "ωB97M-V": 2.75, "PBE0-D3(BJ)": 2.75, "r²SCAN-D4": 2.64, "B2GP-PLYP-D3(BJ)": 2.79, "CCSD(T)": 2.76}], "agreement": {"margin": 0.05, "all methods": {"on_each_member's_sign": {"agree": 3, "disagree": 0}, "on_each_pair's_order": {"agree": 3, "disagree": 0}}, "PBE0-D3(BJ) against ωB97M-V": {"on_each_member's_sign": {"agree": 3, "disagree": 0}, "on_each_pair's_order": {"agree": 3, "disagree": 0}, "mean_difference": 0.0767, "mean_absolute_difference_as_percent_of_the_mean_size": 4.1, "mean_absolute_difference_in_changes_between_members_as_percent_of_their_mean_size": 7.8}, "r²SCAN-D4 against ωB97M-V": {"on_each_member's_sign": {"agree": 3, "disagree": 0}, "on_each_pair's_order": {"agree": 3, "disagree": 0}, "mean_difference": 0.02, "mean_absolute_difference_as_percent_of_the_mean_size": 5.3, "mean_absolute_difference_in_changes_between_members_as_percent_of_their_mean_size": 14.1}, "B2GP-PLYP-D3(BJ) against ωB97M-V": {"on_each_member's_sign": {"agree": 3, "disagree": 0}, "on_each_pair's_order": {"agree": 3, "disagree": 0}, "mean_difference": 0.06, "mean_absolute_difference_as_percent_of_the_mean_size": 3.2, "mean_absolute_difference_in_changes_between_members_as_percent_of_their_mean_size": 3.9}, "CCSD(T) against ωB97M-V": {"on_each_member's_sign": {"agree": 3, "disagree": 0}, "on_each_pair's_order": {"agree": 3, "disagree": 0}, "mean_difference": -0.0133, "mean_absolute_difference_as_percent_of_the_mean_size": 1.4, "mean_absolute_difference_in_changes_between_members_as_percent_of_their_mean_size": 3.4}}}, {"quantity": "the threshold at 0 K of dissociative ionisation, in eV", "methods_and_checks": ["A threshold is the least energy that an electron has to bring for the parts at rest, with no barrier or resonance calculated, and a negative one means that the step gives out energy. Single points in PySCF, in a triple-zeta basis with diffuse functions (quadruple zeta for CCSD(T)), on ωB97X-D3(BJ) structures, with a shared spin–orbit shift and, unless the value is vertical, zero-point energy. A member may never have been made. Each ion has the lowest form that any start reached. Other isomers weren't searched for, and may lie lower. The check that follows covers only the members that are marked as within it. On 16 measured thresholds of dissociative ionisation (of halomethanes, three hydrides and three carbonyls), ωB97M-V is off by a mean of 0.25 eV (2.1%), which passes the limit of 3% that was set beforehand, as do its trends."], "members": [{"member": "e⁻ + InEt → In⁺ + C2H5 + 2 e⁻", "ωB97M-V": 7.69, "PBE0-D3(BJ)": 7.67, "r²SCAN-D4": 7.63, "B2GP-PLYP-D3(BJ)": 7.67, "CCSD(T)": 7.71}, {"member": "e⁻ + InEtCl2 → InCl2⁺ + C2H5 + 2 e⁻", "ωB97M-V": 10.6, "PBE0-D3(BJ)": 10.51, "r²SCAN-D4": 10.44, "B2GP-PLYP-D3(BJ)": 10.59, "CCSD(T)": 10.66}], "agreement": {"margin": 0.05, "all methods": {"on_each_member's_sign": {"agree": 2, "disagree": 0}, "on_each_pair's_order": {"agree": 1, "disagree": 0}}, "PBE0-D3(BJ) against ωB97M-V": {"on_each_member's_sign": {"agree": 2, "disagree": 0}, "on_each_pair's_order": {"agree": 1, "disagree": 0}, "mean_difference": -0.055, "mean_absolute_difference_as_percent_of_the_mean_size": 0.6, "mean_absolute_difference_in_changes_between_members_as_percent_of_their_mean_size": 2.4}, "r²SCAN-D4 against ωB97M-V": {"on_each_member's_sign": {"agree": 2, "disagree": 0}, "on_each_pair's_order": {"agree": 1, "disagree": 0}, "mean_difference": -0.11, "mean_absolute_difference_as_percent_of_the_mean_size": 1.2, "mean_absolute_difference_in_changes_between_members_as_percent_of_their_mean_size": 3.4}, "B2GP-PLYP-D3(BJ) against ωB97M-V": {"on_each_member's_sign": {"agree": 2, "disagree": 0}, "on_each_pair's_order": {"agree": 1, "disagree": 0}, "mean_difference": -0.015, "mean_absolute_difference_as_percent_of_the_mean_size": 0.2, "mean_absolute_difference_in_changes_between_members_as_percent_of_their_mean_size": 0.3}, "CCSD(T) against ωB97M-V": {"on_each_member's_sign": {"agree": 2, "disagree": 0}, "on_each_pair's_order": {"agree": 1, "disagree": 0}, "mean_difference": 0.04, "mean_absolute_difference_as_percent_of_the_mean_size": 0.4, "mean_absolute_difference_in_changes_between_members_as_percent_of_their_mean_size": 1.4}}}, {"quantity": "the threshold at 0 K of dissociative attachment, with the electron on what remains, in eV", "methods_and_checks": ["A threshold is the least energy that an electron has to bring for the parts at rest, with no barrier or resonance calculated, and a negative one means that the step gives out energy. Single points in PySCF, in a triple-zeta basis with diffuse functions (quadruple zeta for CCSD(T)), on ωB97X-D3(BJ) structures, with a shared spin–orbit shift and, unless the value is vertical, zero-point energy. A member may never have been made. Each ion has the lowest form that any start reached. Other isomers weren't searched for, and may lie lower. Thresholds of attachment aren't checked against measurements."], "members": [{"member": "e⁻ + InEt → In⁻ + C2H5", "note": "One determinant may give only part of the spin–orbit lowering of the free In⁻, so thresholds that produce it may be too high.", "ωB97M-V": 1.69, "PBE0-D3(BJ)": 1.48, "r²SCAN-D4": 1.27, "B2GP-PLYP-D3(BJ)": 1.7, "CCSD(T)": 1.65}, {"member": "e⁻ + InEtCl2 → InCl2⁻ + C2H5", "ωB97M-V": -0.8, "PBE0-D3(BJ)": -0.85, "r²SCAN-D4": -1.0, "B2GP-PLYP-D3(BJ)": -0.89, "CCSD(T)": -0.82}], "agreement": {"margin": 0.05, "all methods": {"on_each_member's_sign": {"agree": 2, "disagree": 0}, "on_each_pair's_order": {"agree": 1, "disagree": 0}}, "PBE0-D3(BJ) against ωB97M-V": {"on_each_member's_sign": {"agree": 2, "disagree": 0}, "on_each_pair's_order": {"agree": 1, "disagree": 0}, "mean_difference": -0.13, "mean_absolute_difference_as_percent_of_the_mean_size": 10.4, "mean_absolute_difference_in_changes_between_members_as_percent_of_their_mean_size": 6.4}, "r²SCAN-D4 against ωB97M-V": {"on_each_member's_sign": {"agree": 2, "disagree": 0}, "on_each_pair's_order": {"agree": 1, "disagree": 0}, "mean_difference": -0.31, "mean_absolute_difference_as_percent_of_the_mean_size": 24.9, "mean_absolute_difference_in_changes_between_members_as_percent_of_their_mean_size": 8.8}, "B2GP-PLYP-D3(BJ) against ωB97M-V": {"on_each_member's_sign": {"agree": 2, "disagree": 0}, "on_each_pair's_order": {"agree": 1, "disagree": 0}, "mean_difference": -0.04, "mean_absolute_difference_as_percent_of_the_mean_size": 4.0, "mean_absolute_difference_in_changes_between_members_as_percent_of_their_mean_size": 4.0}, "CCSD(T) against ωB97M-V": {"on_each_member's_sign": {"agree": 2, "disagree": 0}, "on_each_pair's_order": {"agree": 1, "disagree": 0}, "mean_difference": -0.03, "mean_absolute_difference_as_percent_of_the_mean_size": 2.4, "mean_absolute_difference_in_changes_between_members_as_percent_of_their_mean_size": 0.8}}}]}